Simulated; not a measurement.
{"formula": "BeAl2SiN4", "space_group": "I-42m", "property": "relaxed structure and formation energy", "method": {"name": "r²SCAN", "program": "dft", "known_error": "On compounds other than oxides and halides in our tests, it missed measured formation enthalpies by 0.06 eV per atom and volumes by 1.6% on average. Its competing phases and elements may have used any of our builds. Put on one zero, their energies agreed within 0.13 meV per atom in nine of ten, but about one magnetic run in fifty ended in another state."}, "notes": ["A learned potential took the relaxation's first steps, and DFT finished it. No distortion of lower symmetry was looked for, except any that an order of spins or orbitals brings, so the crystal may be unstable against one.", "The hull is built from a list of measured and predicted phases of these elements, in the same method. Most of those were relaxed by a learned potential and then loosely by DFT, which in a few left the potential's cell as it was.", "The formation energy is relative to hcp Be, fcc Al, diamond Si and N₂ molecules.", "Our list of phases has no other structure of this formula, so none was compared.", "The gap in r²SCAN is typically 20 to 30% too narrow, by our tests."], "values": {"formation_energy_eV_per_atom": -1.465, "energy_above_hull_meV_per_atom": 50, "cohesive_energy_eV_per_atom": 5.82, "band_gap_eV": 4.04, "gap_is_direct": true, "least_direct_gap_eV": 4.04, "density_g_per_cm3": 3.25, "volume_Å3_per_atom": 9.4, "magnetic_order": "none", "dimensions_of_bonding": 3, "is_polar": false, "nearest_neighbours_Å": {"Si–N": 1.76, "Be–N": 1.82, "Al–N": 1.87}, "neighbours": {"Be": "4 N at 1.82 Å [BeN₄ tetrahedron, angles 107 to 114°]", "Al": "4 N at 1.87 Å [AlN₄ tetrahedron]", "Si": "4 N at 1.76 Å [SiN₄ tetrahedron]", "N": "1 Si at 1.76 Å, 1 Be at 1.82 Å and 2 Al at 1.87 Å"}, "shortest_distances_of_other_pairs_Å": {"Be–Si": 2.98, "Al–Al": 2.98, "Be–Al": 2.99, "Al–Si": 2.99}, "lowest_mixture_of_other_formulas": [{"formula": "AlN", "space_group": "P6_3mc", "share_of_atoms": 0.5, "formation_energy_eV_per_atom": -1.631, "structure_is_from": "the Materials Project"}, {"formula": "BeSiN2", "space_group": "Pna2_1", "share_of_atoms": 0.5, "formation_energy_eV_per_atom": -1.399, "structure_is_from": "the Materials Project"}], "energy_above_that_mixture_meV_per_atom": 50}, "structure": {"cell": {"a": 4.22, "c": 8.446}, "sites": [["Be", "2a", 0, 0, 0], ["Al", "4d", 0, 0.5, 0.25], ["Si", "2b", 0, 0, 0.5], ["N", "8i", 0.2435, 0.2435, 0.3831]], "relaxed_in": "r²SCAN", "before_relaxation": {"source": "a calculated one from the Alexandria database", "space_group": "I-42m", "cell": {"a": 4.245, "c": 8.503}, "sites": [["Be", "2a", 0, 0, 0], ["Al", "4d", 0, 0.5, 0.25], ["Si", "2b", 0, 0, 0.5], ["N", "8i", 0.2442, 0.2442, 0.3833]]}}, "notes_on_the_results": {"notes": ["Through its 4 N, Be shares corners with 8 Al and 4 Si. Through its 4 N, Al shares corners with 4 Be, 4 Al (Al–N–Al 106°) and 4 Si. Through its 4 N, Si shares corners with 4 Be and 8 Al.", "No moments survive from a start with parallel spins.", "The band gap is direct, at Γ."]}, "run_times": {"relaxation_and_ground_state": ["The learned potential PET-MAD, first guess at the structure, which DFT may not use (8 atoms): 11 s on 4 vCPUs (Intel Xeon).", "r²SCAN single point, 2 runs (8 atoms): 5 s (600 k-points) and 8 s (128 k-points, spin-polarised) on 4 vCPUs.", "r²SCAN relaxation (8 atoms, 128 k-points, 5 steps): 5 s on 4 vCPUs (AMD EPYC 9R45).", "r²SCAN single point with band energies, 2 runs (8 atoms, 128 k-points): 4 s (bands at 3 k-points) and 5 s (bands at 90 k-points) on 4 vCPUs.", "Together these used 2.5 vCPU-minutes."]}}